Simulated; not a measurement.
{"formula": "CuRhSnS4", "space_group": "Imma", "property": "spin–orbit splittings at the band edges", "method": {"name": "r²SCAN with spin–orbit coupling", "program": "dft", "known_error": "In our tests on 11 semiconductors with no atom heavier than tellurium, r²SCAN's split-off energies were typically 5% under the measured ones (in Carrier and Wei, arXiv:cond-mat/0403409), while its gaps are usually too narrow, and its spin splittings have had only one test against measurement (Sakano et al., arXiv:1205.3005)."}, "notes": ["The bands, and so the gap, were made self-consistent with spin–orbit coupling, with no atom moved.", "The crystal has an inversion, which with time reversal keeps every level twofold, so no band's spins are split.", "Coordinates of k are in the reciprocal axes of the conventional cell.", "The remaining notes are on the crystal's structure and ground state.", "r²SCAN puts Cu's and Ag's filled d levels too high, so such a compound's gap is typically 0.6 to 1.1 eV too narrow, and can close."], "structure": {"cell": {"a": 7.175, "b": 7.209, "c": 10.108}, "sites": [["Cu", "4e", 0, 0.25, 0.6304], ["Rh", "4c", 0.25, 0.25, 0.25], ["Sn", "4a", 0, 0, 0], ["S", "8h", 0, 0.0265, 0.2498], ["S", "8i", 0.2487, 0.25, 0.4864]], "relaxed_in": "r²SCAN", "starting_structure": "a calculated one from the Alexandria database"}, "values": {"r²SCAN_gap_without_the_coupling_eV": 0.85, "r²SCAN_gap_with_the_coupling_eV": 0.85, "valence_top_at": "near k = (0, 0, 0.25)", "conduction_bottom_at": "near k = (0.44, 0.52, 0)", "valence_spin_splitting_meV": 0, "valence_spin_splitting_coefficient_α_eV_Å": 0, "conduction_spin_splitting_meV": 0, "conduction_spin_splitting_coefficient_α_eV_Å": 0}, "ground_state": {"method": "r²SCAN", "program": "dft", "energy_above_hull_meV_per_atom": 0, "magnetic_order": "none"}, "notes_on_the_results": {"notes": ["Without the coupling, neither edge is a threefold level that lies clear of the other bands, so no split-off energy is given."]}, "run_times": {"this_property": ["r²SCAN+SOC single point with band energies (14 atoms, 4×4×4 k-mesh, with a search for the band edges over many further k-points): 17 s on 16 vCPUs (AMD EPYC)."]}}